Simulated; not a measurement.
{"formula": "AgNiTe2", "space_group": "R-3m", "property": "magnetic ground state among collinear orders", "method": {"name": "r²SCAN", "program": "dft", "known_error": "On metals of V to Ni other than oxides and halides in our tests, it told rightly whether a magnet has a net moment or is an antiferromagnet in 82 of 96, made strong magnets' net moments 14% too large on average, and gave moments to 13 of 22 that have no magnetic order. Its competing phases and elements may have used any of our builds. Put on one zero, their energies agreed within 0.13 meV per atom in nine of ten, but about one magnetic run in fifty ended in another state."}, "notes": ["The moments are spins alone, and a site's is that within a sphere whose radius is about 0.4 of its atom's shortest bond.", "The values with spin–orbit coupling rest on a further run, with no atom moved and the spins started along c. All the others leave it out.", "The polarisation is averaged over about 0.1 eV.", "Moments that are too large can reverse the polarisation's sign, as they do in iron.", "In our tests r²SCAN made most magnetic metals' net moments too large, a few by over half. A weak moment can be several times too large, and even a large one may not be real."], "caution": "Some of these results are doubtful; see the notes after them.", "values": {"magnetic_order": "ferromagnetic", "kind_of_order_is_decided_in_this_method": false, "net_moment_μB_per_formula_unit": 0.54, "magnetisation_T": 0.072, "site_moments_μB": {"Ni": 0.49}, "spin_polarisation_at_fermi_level_percent": 4, "with_spin_orbit": {"sizes_of_spin_moments_μB": {"Ni": 0.46}, "net_spin_moment_μB_per_formula_unit": 0.51}, "without_it_on_the_same_k_points": {"sizes_of_spin_moments_μB": {"Ni": 0.44}, "net_spin_moment_μB_per_formula_unit": 0.47}, "list_of_orders": [{"order": "parallel spins", "energy_meV_per_magnetic_atom": 0}, {"order": "spins opposed in 2/3 of the Ni–Ni pairs at 3.83 Å, 1/3 at 6.63 Å and 1/3 at 7.22 Å", "energy_meV_per_magnetic_atom": 10.3}, {"order": "spins opposed in none of the Ni–Ni pairs at 3.83 Å, none at 6.63 Å and half at 7.22 Å", "energy_meV_per_magnetic_atom": 10.6}, {"order": "spins opposed in 2/3 of the Ni–Ni pairs at 3.83 Å, 2/3 at 6.63 Å and 2/3 at 7.22 Å (0.3 μB on Ni)", "energy_meV_per_magnetic_atom": 19.2}]}, "structure": {"cell": {"a": 3.831, "c": 20.59}, "sites": [["Ag", "3a", 0, 0, 0], ["Ni", "3b", 0, 0, 0.5], ["Te", "6c", 0, 0, 0.2359]], "relaxed_in": "r²SCAN", "starting_structure": "a calculated one from the Alexandria database"}, "ground_state": {"method": "r²SCAN", "program": "dft", "energy_above_hull_meV_per_atom": 88}, "notes_on_the_results": {"notes": ["By their coarse meshes of k-points, the list's energies can be several meV off.", "The magnetic order is undecided, since the lowest states are too close to rank with confidence. One of them has opposed spins and no net moment, and the values are for another. DFT often gives a metal weak moments that the real one lacks, so this one's may not be real.", "This is the lowest state found from eight collinear starts. The list's distances and energies, per Ni, are from rougher runs with fewer k-points, on the structure relaxed from parallel spins. With the two compared states relaxed and with the full k-points, the best other state lies 0.8 meV per Ni higher. The list leaves out further states, from +19.8 up."]}}